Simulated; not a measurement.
{"formula": "Mn5AuCl12", "space_group": "C2/m", "property": "Bader charges", "method": {"name": "r²SCAN+U+rVV10 (U = 1.7 eV on Mn), with Bader's analysis of the density", "program": "our DFT code", "known_error": "In our tests on over 100 crystals, our DFT code's and VASP's mean charges of an element differed by 0.01 e in the median, and by about 0.3 e at most, in perchlorates, where our DFT code's match a calculation with all the electrons."}, "notes": ["Sites are numbered by element in the order of the structure's list, and are given only where an element's atoms differ by 0.05 e or more.", "A Bader charge is not an oxidation state: in a salt it's usually smaller, and in an alloy it also counts how the atoms share the space.", "Our own script averages the atoms' charges, and gives any maximum of the density on a bond between two like atoms of a non-metal or metalloid to those atoms.", "The values leave out spin–orbit coupling.", "The remaining notes are on the crystal's structure and ground state.", "r²SCAN+U+rVV10 can choose the wrong magnetic order, or give one to a crystal that really has none."], "caution": "The crystal's structure or ground state is in some doubt; see the notes after the results.", "structure": {"cell": {"a": 6.348, "b": 11.232, "c": 11.864, "beta": 101.36}, "sites": [["Au", "2a", 0, 0, 0], ["Mn", "2d", 0, 0.5, 0.5], ["Mn", "4g", 0, 0.3259, 0], ["Mn", "4h", 0, 0.1674, 0.5], ["Cl", "4i", 0.21, 0, 0.6193], ["Cl", "4i", 0.3609, 0, 0.1135], ["Cl", "8j", 0.2098, 0.3338, 0.619], ["Cl", "8j", 0.1371, 0.1763, 0.8734]], "relaxed_in": "r²SCAN+U+rVV10 (U = 1.7 eV on Mn)", "starting_structure": "a guess, made by putting other elements into a known structure and scaling its cell"}, "values": {"mean_charges_e": {"Mn": 1.45, "Au": 0.71, "Cl": -0.66}, "charges_of_unlike_sites_e": {"Cl1": -0.73, "Cl2": -0.54, "Cl3": -0.72, "Cl4": -0.63}, "mean_basin_volumes_Å3": {"Au": 19.3, "Mn": 11.2, "Cl": 28.2}}, "ground_state": {"method": "r²SCAN+U+rVV10", "program": "our DFT code", "energy_above_hull_meV_per_atom": 36, "magnetic_order": "antiferromagnetic"}, "notes_on_the_results": {"notes": ["The remaining notes are on the crystal's structure and ground state.", "The crystal has moments on Au, which has no U, and in our tests on such compounds the gap in r²SCAN+U+rVV10 was typically a third of HSE06's."]}, "run_times": {"this_property": ["Our DFT code, r²SCAN+U+rVV10 single point with Bader charges (36 atoms, 48 k-points, spin-polarised): 57 s on 16 vCPUs (AMD EPYC)."]}}